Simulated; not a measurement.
{"formula": "Ba4Te3", "space_group": "R-3m", "property": "one free layer's structure and bands, and the energy to peel it off the crystal", "method": {"name": "r²SCAN+rVV10", "program": "dft", "known_error": "In our tests its exfoliation energies lay within the wide scatter of measurements for three crystals and 35% under the one measurement for a fourth, and of gapless layers only graphene has been compared, whose work function it put 0.3 eV too low."}, "notes": ["The layer's values leave out spin–orbit coupling.", "The layer was relaxed with about 14 Å of vacuum between its images, keeping its symmetry, and wasn't tested for distortions or unstable vibrations. Its cell is converged to about 0.3% by its stress, with any steps made between relaxations in fixed cells.", "The space group and the ground state are the bulk crystal's, as are the sizes of the errors in the later notes, though their warnings about the method hold for the layer too."], "caution": "Some of these results are doubtful; see the notes after them.", "values": {"exfoliation_energy_meV_per_Å2": 48.0, "exfoliation_energy_meV_per_atom": 143, "layer_band_gap_eV": 0.0, "layer_states_at_fermi_level_per_eV_per_atom": 0.65, "layer_work_function_eV": 3.16, "layer_magnetic_order": "none", "layer_thickness_between_outermost_nuclei_Å": 12.32, "layer_strain_when_freed_percent": -1.0, "layer_spacing_in_the_crystal_Å": 16.22, "shortest_contact_between_layers_Å": 4.92}, "structure": {"free_layer": {"layer_group_in_its_standard_setting": "p-3m1", "cell": {"a": 4.855, "b": 4.855, "gamma": 120.0}, "columns": ["element", "x", "y", "height_Å"], "atoms": [["Ba", 0.0, 0.0, -6.16], ["Ba", 0.6667, 0.3333, -2.03], ["Ba", 0.3333, 0.6667, 2.03], ["Ba", 0.0, 0.0, 6.16], ["Te", 0.3333, 0.6667, -4.15], ["Te", 0.0, 0.0, 0.0], ["Te", 0.6667, 0.3333, 4.15]], "relaxed_in": "r²SCAN+rVV10"}, "bulk_crystal": {"cell": {"a": 4.901, "c": 48.668}, "sites": [["Ba", "6c", 0, 0, 0.1253], ["Ba", "6c", 0, 0, 0.3748], ["Te", "3a", 0, 0, 0], ["Te", "6c", 0, 0, 0.2489]], "relaxed_in": "r²SCAN+rVV10", "starting_structure": "a calculated one from the Alexandria database"}}, "ground_state": {"method": "r²SCAN+rVV10", "program": "dft", "energy_above_hull_meV_per_atom": 53, "magnetic_order": "none"}, "notes_on_the_results": {"notes": ["Those differ slightly, which adds to the error of any difference between the runs, and can by itself fail a check.", "The shortest contact between the crystal's layers is Ba–Ba, which may be partly a chemical bond, unlike those in the van der Waals crystals of our tests.", "The remaining notes are on the crystal's structure and ground state.", "Another structure of this formula, one from Alexandria in space group R-3m, which starts out like the crystal and relaxes to a lower minimum, lies 6 meV per atom below the crystal."]}, "run_times": {"this_property": ["r²SCAN+rVV10 single point, 5 runs (7 atoms, 576 k-points): 14 to 28 s each on 16 vCPUs (AMD EPYC), summing to 93 s.", "r²SCAN+rVV10 single point, 2 runs (7 atoms, 144 k-points, cell with vacuum): 23 to 24 s each on 4 vCPUs (AMD EPYC).", "r²SCAN+rVV10 relaxation in a fixed cell, 3 runs (7 atoms, 144 k-points, cell with vacuum): from 30 s (4 steps) to 40 s (5 steps) on 16 vCPUs (AMD EPYC), summing to 1.8 min.", "r²SCAN+rVV10 single point with band energies (7 atoms, 144 k-points, bands at 71 k-points, cell with vacuum): 17 s on 16 vCPUs (AMD EPYC).", "Together these used 60 vCPU-minutes."]}}